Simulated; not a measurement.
{"formula": "IrTe8I5", "space_group": "P-1", "property": "Bader charges", "method": {"name": "r²SCAN+rVV10, with Bader's analysis of the density", "program": "our DFT code", "known_error": "In our tests on over 100 crystals, our DFT code's and VASP's mean charges of an element differed by 0.01 e in the median, and by about 0.3 e at most, in perchlorates, where our DFT code's match a calculation with all the electrons."}, "notes": ["Sites are numbered by element in the order of the structure's list, and are given only where an element's atoms differ by 0.05 e or more.", "A Bader charge is not an oxidation state: in a salt it's usually smaller, and in an alloy it also counts how the atoms share the space.", "Our own script averages the atoms' charges, and gives any maximum of the density on a bond between two like atoms of a non-metal or metalloid to those atoms.", "The values leave out spin–orbit coupling.", "The remaining notes are on the crystal's structure and ground state.", "With spin–orbit coupling a gap in r²SCAN+rVV10 is usually too narrow, so it needn't be nearer the real one than the gap without."], "caution": "The crystal's structure or ground state is in some doubt; see the notes after the results.", "structure": {"cell": {"a": 9.714, "b": 10.201, "c": 11.39, "alpha": 102.44, "beta": 113.06, "gamma": 92.18}, "sites": [["Ir", "2i", 0.1955, 0.1294, 0.1093], ["Te", "2i", 0.0494, 0.8532, 0.2745], ["Te", "2i", 0.069, 0.9373, 0.879], ["Te", "2i", 0.0772, 0.3186, 0.9839], ["Te", "2i", 0.2167, 0.7228, 0.007], ["Te", "2i", 0.303, 0.3136, 0.3405], ["Te", "2i", 0.31, 0.9375, 0.2351], ["Te", "2i", 0.3903, 0.0259, 0.8199], ["Te", "2i", 0.454, 0.1813, 0.0807], ["I", "2i", 0.0289, 0.4442, 0.3082], ["I", "2i", 0.2102, 0.1312, 0.4966], ["I", "2i", 0.3091, 0.3687, 0.8653], ["I", "2i", 0.379, 0.7721, 0.5699], ["I", "2i", 0.4231, 0.5285, 0.2655]], "relaxed_in": "r²SCAN+rVV10", "starting_structure": "a calculated one from the Materials Project"}, "values": {"mean_charges_e": {"Ir": -0.37, "Te": 0.25, "I": -0.33}, "charges_of_unlike_sites_e": {"Te1": 0.16, "Te2": 0.29, "Te3": 0.29, "Te4": 0.06, "Te5": 0.62, "Te6": 0.29, "Te7": 0.07, "Te8": 0.25, "I1": -0.3, "I2": -0.37, "I3": -0.35, "I4": -0.35, "I5": -0.29}, "mean_basin_volumes_Å3": {"Ir": 20.3, "Te": 30.5, "I": 45.8}}, "ground_state": {"method": "r²SCAN+rVV10", "program": "our DFT code", "energy_above_hull_meV_per_atom": 5, "magnetic_order": "none"}, "notes_on_the_results": {"notes": ["The remaining notes are on the crystal's structure and ground state.", "The ground state's band edges weren't searched for again with spin–orbit coupling, so its gap with that may be too wide.", "In our tests on compounds of Rh, Ir, Pd, Pt or Au with oxygen or a halogen, so narrow a gap in r²SCAN+rVV10 was typically 45 to 65% narrower than HSE06's, which may itself be too wide."]}, "run_times": {"this_property": ["Our DFT code, r²SCAN+rVV10 single point with Bader charges (28 atoms, 48 k-points): 78 s on 16 vCPUs (AMD EPYC)."]}}